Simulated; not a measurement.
{"formula": "Sc6Rh5Sn", "space_group": "Immm", "property": "optical response and colour of a metal", "method": {"name": "r²SCAN", "program": "dft", "known_error": "In our tests on 21 metals, its reflectance near 633 nm missed the measured one by 4 percentage points in the median, but by 19 to 28 in copper, TiN and AuAl₂, and in an earlier test by 38 in VN."}, "notes": ["The spectrum is that of independent particles, without local fields or spin–orbit coupling. The free electrons' damping isn't calculated, but taken as 0.1 eV. The transitions between bands are smeared by 0.1 eV, and their lifetimes, which would smooth peaks and dips, are left out.", "A reflectance is a flat surface's at normal incidence, and the colour is that of its mirror reflection in daylight. They and ε are means over polarisations. The film is free-standing and has that mean ε, and the sunlight is AM1.5G. The sphere is far smaller than the wavelength, and a value for a range is a mean over photon energy. The dip is the lowest clear local minimum from 390 to 750 nm, and its place is only rough.", "The lowest plasmon is taken as the first energy at which ε₁ rises through zero with an ε₂ under 2, or under 5 if that zero is sharp. The strongest peak of energy loss can lie far higher. Over 8 eV ε₁ often grazes zero, so the plasmon can be many eV wide, and another zero could have counted. Its energy hasn't been tested against measurement."], "structure": {"cell": {"a": 4.613, "b": 6.564, "c": 13.889}, "sites": [["Sc", "4g", 0, 0.2319, 0], ["Sc", "8l", 0, 0.258, 0.3271], ["Rh", "2b", 0, 0.5, 0.5], ["Rh", "4i", 0, 0, 0.1679], ["Rh", "4j", 0.5, 0, 0.3354], ["Sn", "2c", 0.5, 0.5, 0]], "relaxed_in": "r²SCAN", "starting_structure": "a calculated one from the Alexandria database"}, "values": {"unscreened_plasma_energy_of_free_electrons_eV": 3.68, "polarisation_of_plasmon_and_onset": "none, as they are those of the mean ε", "lowest_plasmon_eV": 12.76, "interband_onset_eV": null, "reflectance_percent": {"450 nm": 32, "550 nm": 33, "633 nm": 49, "650 nm": 52}, "permittivity_at_633_nm": {"ε1": -3.2, "ε2": 7.4}, "dip_in_reflectance": {"wavelength_nm": 490, "reflectance_percent": 30}, "interband_ε2": {"0.5 eV": 144, "0.75 eV": 58, "1 eV": 27, "1.25 eV": 16, "1.5 eV": 12, "2 eV": 7.0, "3 eV": 9.0, "5 eV": 11}, "plasmonic_quality_−ε1/ε2_at_633_nm": 0.43, "colour_CIELAB": {"L*": 66, "a*": 12, "b*": 5, "C*": 13}, "sunlight_absorbed_by_an_opaque_piece_percent": 41, "daylight_through_a_10_nm_film_percent": 51, "width_of_hyperbolic_range_eV": 0.0, "absorption_of_a_small_sphere_in_water_um2_per_um3": {"400 to 700 nm": 21, "700 to 1350 nm": 6.7}, "mean_interband_ε2_from_800_to_2500_nm": 41}, "ground_state": {"method": "r²SCAN", "program": "dft", "energy_above_hull_meV_per_atom": 81, "magnetic_order": "none"}, "notes_on_the_results": {"notes": ["The mean ε₁ first rises through zero at 2.17 eV, but with an ε₂ of 6.9 that is too damped to count as a plasmon. The lowest zero that is sharp, or has little loss, is the plasmon at 12.76 eV.", "Up to 8 eV, the mean ε₂ of the transitions between bands has a local peak of 19 at 4.2 eV. It is already over 1 at 0.3 eV, the lowest energy that is looked at, so no onset is given. A clear window, in which it stays under 1 just above the plasmon, is looked for only where the plasmon lies under 5 eV.", "At 633 nm, depending on the polarisation, it reflects 46% along a, 54% along b and 47% along c, a contrast of 7 points by the unrounded values.", "Between 0.5 and 5 eV, a small sphere of it in water absorbs with its most prominent peak at 2.04 eV, where its cross-section for each volume is 29 μm² per μm³ and ε is −2.8 + 7.2i for the polarisation that absorbs most. By 5 eV that cross-section has risen further, to 49. The sphere's plasmon needs ε₁ near −3.5 and a small ε₂.", "From 2.13 eV to 2.22 eV, ε₁ is negative for one polarisation and positive for another. But to count as hyperbolic it has to be larger in size than ε₂ in both, and no such range is 0.05 eV wide. Within that stretch it comes nearest at 2.18 eV, where ε is 0.73 + 6.7i along a, −0.63 + 7.0i along b and 0.47 + 6.9i along c."]}, "run_times": {"this_property": ["r²SCAN single point with independent-particle optics (12 atoms, 320 k-points, 160-point k-mesh for the optics, 202 bands, k·p interpolation between the k-points): 2.5 min on 4 vCPUs (AMD EPYC)."]}}